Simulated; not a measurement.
{"formula": "TbZrSb", "space_group": "I4/mmm", "property": "surface energy and work function", "of": {"face": "(0 0 1)", "termination": "Tb, with Sb at 0.74 Å beneath it as cut"}, "method": {"name": "r²SCAN+rVV10 on a slab", "program": "our DFT code", "known_error": "In our r²SCAN tests, work functions were 0.2 eV too low on average and up to 0.7 (37 faces of 16 crystals), and five elements' mean surface energies within 21% of measurement; compounds' are untested."}, "notes": ["The surface stress is rough: in our test on one face of a metal, it went from 0.8 to 1.9 N/m with the mesh and the thickness.", "The cut breaks 22.1 Tb–Tb (3.87 Å) and 11.0 Tb–Sb (3.17 Å) bonds per nm², for the two new faces together.", "The slab is bare and stoichiometric. A learned potential (PET-OMat) chose its cut and starting positions, from which r²SCAN+rVV10 relaxed it. A reconstruction may have been missed, and no other thickness was tried.", "The values leave out spin–orbit coupling.", "The remaining notes are on the crystal's structure and ground state.", "Tb is calculated as trivalent, with its 4f electrons held in the core, so their moment and levels are left out. Its PAW file is pslibrary's, regenerated with an added f projector that was set by agreement with VASP.", "The ground state's values with spin–orbit coupling are our DFT code's without it, plus the changes that VASP finds in r²SCAN, since our DFT code can't add it with our PAW files that hold 4f electrons in the core."], "values": {"surface_energy_J_per_m2": 1.06, "work_function_eV": 2.55, "tensile_surface_stress_averaged_over_directions_N_per_m": -0.6, "outer_atoms_move_out_from_slab_middle_A": {"Tb": -0.18}}, "structure": {"cell": {"a": 4.258, "c": 16.629}, "sites": [["Tb", "4e", 0, 0, 0.177], ["Zr", "4c", 0, 0.5, 0], ["Sb", "4e", 0, 0, 0.3675]], "relaxed_in": "r²SCAN+rVV10", "starting_structure": "a calculated one from the Materials Project", "slab": {"atoms": 12, "thickness_A": 16.6, "surface_cell": {"a": 4.26, "b": 4.26, "gamma": 90.0}}}, "ground_state": {"method": "r²SCAN+rVV10", "program": "our DFT code", "energy_above_hull_meV_per_atom": 0, "magnetic_order_without_4f_moments": "none"}, "run_times": {"this_property": ["The learned potential PET-OMat, first guess at the structure, which DFT may not use (6 atoms): 14 s on 4 vCPUs (Intel Xeon).", "The learned potential PET-OMat, screening and relaxations of candidate slabs, 3 runs (at most 96 atoms): from 30 s (1 face) to 1.9 min (12 faces) on 16 vCPUs (AMD EPYC), summing to 2.9 min.", "Our DFT code, r²SCAN+rVV10 relaxation in a fixed cell, 6 runs (cell with vacuum): from 18 s (12 atoms, 81 k-points, 5 steps) to 2.3 min (24 atoms, 36 k-points, 6 steps) on 16 vCPUs, summing to 8.8 min.", "Our DFT code, r²SCAN+rVV10 single point, 9 runs: from 15 s (12 atoms, 169 k-points, cell with vacuum) to 3.3 min (24 atoms, 78 k-points, cell with vacuum) on 16 vCPUs (AMD EPYC), summing to 13 min.", "Our DFT code, r²SCAN+rVV10 single point, 2 runs (6 atoms): 34 s (1,352 k-points) and 2.1 min (1,456 k-points) on 4 vCPUs.", "Together these used 6.6 vCPU-hours.", "These runs were for 6 cuts of its faces together."]}}